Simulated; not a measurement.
{"formula": "BaAg2In5", "space_group": "Immm", "property": "surface energy and work function", "of": {"face": "(0 1 1)", "termination": "half a plane of Ba, with In at 1.08 Å beneath it as cut"}, "method": {"name": "r²SCAN on a slab", "program": "dft", "known_error": "In our r²SCAN tests, work functions were 0.2 eV too low on average and up to 0.7 (37 faces of 16 crystals), and five elements' mean surface energies within 21% of measurement; compounds' are untested."}, "notes": ["The surface stress is rough: in our test on one face of a metal, it went from 0.8 to 1.9 N/m with the mesh and the thickness.", "The cut leaves half of one plane on each side, and a face that ends in a whole plane can have very different values.", "The cut breaks 15.8 Ba–In (3.77 to 4.06 Å), 6.3 Ag–In (2.78 Å), 6.3 Ba–Ag (3.62 Å) and 6.3 In–In (3.41 Å) bonds per nm², for the two new faces together.", "The slab is bare and stoichiometric. A learned potential (PET-OMat) chose its cut and starting positions, from which r²SCAN relaxed it. A reconstruction may have been missed, and no other thickness was tried."], "structure": {"cell": {"a": 4.572, "b": 8.117, "c": 11.194}, "sites": [["Ba", "2a", 0, 0, 0], ["Ag", "4j", 0.5, 0, 0.251], ["In", "2d", 0.5, 0, 0.5], ["In", "8l", 0, 0.1902, 0.3541]], "relaxed_in": "r²SCAN", "starting_structure": "a calculated one from the Alexandria database", "slab": {"atoms": 32, "thickness_A": 13.1, "surface_cell": {"a": 7.28, "b": 9.14, "gamma": 108.3}}}, "values": {"surface_energy_J_per_m2": 0.69, "work_function_eV": 2.84, "tensile_surface_stress_averaged_over_directions_N_per_m": 1.0, "outer_atoms_move_out_from_slab_middle_A": {"Ba": -0.31}}, "ground_state": {"method": "r²SCAN", "program": "dft", "energy_above_hull_meV_per_atom": 30, "magnetic_order": "none"}, "notes_on_the_results": {"notes": ["Another cut of this face gives 0.73 J/m², as the mean of its two sides."]}, "run_times": {"this_property": ["The learned potential PET-OMat, first guess at the structure, which DFT may not use (8 atoms): 10 s on 4 vCPUs (AMD EPYC).", "The learned potential PET-OMat, screening and relaxations of candidate slabs, 3 runs (at most 112 atoms): from 34 s (1 face) to 6.7 min (14 faces) on 16 vCPUs (AMD EPYC), summing to 8.0 min.", "r²SCAN relaxation in a fixed cell, 3 runs (cell with vacuum): from 43 s (16 atoms, 64 k-points, 4 steps) to 2.5 min (32 atoms, 20 k-points, 5 steps) on 16 vCPUs, summing to 4.1 min.", "r²SCAN relaxation in a fixed cell (40 atoms, 20 k-points, cell with vacuum, 5 steps): 2.9 min on 4 vCPUs (AMD EPYC).", "r²SCAN single point, 3 runs: from 2.2 min (40 atoms, 35 k-points, cell with vacuum) to 7.0 min (8 atoms, 1,015 k-points) on 4 vCPUs, summing to 12 min.", "r²SCAN single point, 4 runs: from 77 s (16 atoms, 144 k-points, cell with vacuum) to 2.4 min (32 atoms, 48 k-points, cell with vacuum) on 16 vCPUs (Intel Xeon), summing to 6.4 min.", "r²SCAN single point (8 atoms, 1,127 k-points): 61 s on 4 vCPUs (Intel Xeon 6975P-C).", "Together these used 6.0 vCPU-hours.", "These runs were for 4 cuts of its faces together."]}}